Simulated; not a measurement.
{"material": "amorphous Si₀.₆Nb₀.₄O₂.₂ on GaN", "family": "amorphous insulators on GaN and silicon carbide", "design": {"channel": "GaN", "host": "Si", "guest": "Nb", "share": 0.4, "nitrogen": 0}, "what": "one periodic stack of amorphous Si₀.₆Nb₀.₄O₂.₂ and GaN(0001), with two interfaces", "formula": "Ga120Nb14H18N120O86Si21", "method": "Quenched from the melt with the learned potential PET-MAD, and partly relaxed in r²SCAN with the channel's inner planes held. The barriers use this stack's line-up, HSE06 edges for the channel, and dielectric-dependent PBE0 edges for the vibrating glass. The channel is two mirrored halves, whose backs are capped with hydrogen and face each other across a gap.", "check_against_measurements": {"summary": "Barriers for holes were compared with 18 photoemission values from three groups, mostly of simple oxides on GaN. A change of insulator within one group's values was 0.63 eV off, against 1.03 eV for predicting no change, but among the metal oxides alone it was hardly better than predicting no change. Barriers for electrons failed the same check (1.6 eV off, no better than no change), and oxynitrides, the interface's own dipole and the other properties are unchecked.", "properties": {"barrier for holes": {"bar": "missed, with an error in a change of 0.63 eV, where 0.5 was allowed and predicting no change gives 1.03", "least_change_taken_as_resolved": "0.65 eV"}}, "failed": {"barrier for electrons": "an error in a change of 1.63 eV, against a bar of 0.50 and 1.60 for predicting no change"}}, "known_limit": "Against 12 measured cases on GaN and SiC, ten of this method's conduction edges were within about 0.8 eV, as often high as low. MgO's was about 3 eV too low, and that of an oxide of Al and Ti 1.5 eV too high. So a change in the barrier for electrons between insulators was no better than predicting none.", "caveats": ["By our own rule, a cell is partly crystallised if its cations' strongest Bragg peak is over half a perfect crystal's. Glassy ones have 0.15 to 0.4 of it, and some lie between.", "The hybrid's gaps of these glasses can miss those of real films by about 2 eV either way. Silica's is 9.9 eV against a measured 8.9 (Afanas'ev and Stesmans, 2000), and MgO's barriers on GaN are 2.3 eV for holes and 0.1 for electrons, against a measured 1.2 and 2.8 (Supardan and colleagues, 2019)."], "against_photoemission": "This very pair wasn't compared. In the check's SiO₂ on GaN, the barrier for holes is within 0.1 eV of the median of 2 series of measurements (whose values span 1.2 eV). This design may miss by another amount.", "quench_ps": 13.8, "partly_crystallised": false, "strongest_bragg_peak_of_the_cations": 0.204, "barriers_ev": {"electrons": 2.018, "holes": 1.494}, "r2scan_gap_at_one_k_point_ev": 2.272, "largest_force_left_ev_angstrom": 0.089, "structure_from_learned_potential": {"lattice_angstrom": [[9.567, 5.524, 0.0], [-9.567, 5.524, 0.0], [0.0, 0.0, 49.713]], "sites_fractional": [["Ga", 0.0192, 0.5101, 0.5623], ["Ga", 0.1673, 0.8419, 0.5619], ["Ga", 0.9995, 0.0032, 0.5626], ["Ga", 0.1649, 0.3288, 0.5641], ["Ga", 0.3201, 0.6555, 0.5642], ["Ga", 0.3379, 0.1741, 0.5639], ["Ga", 0.5026, 0.5104, 0.5666], ["Ga", 0.6674, 0.8343, 0.5646], ["Ga", 0.503, 0.0035, 0.5661], ["Ga", 0.6773, 0.3396, 0.5678], ["Ga", 0.826, 0.6608, 0.5628], ["Ga", 0.8343, 0.1675, 0.563], ["N", 0.1715, 0.681, 0.5489], ["N", 0.34, 0.0076, 0.5517], ["N", 0.1686, 0.1666, 0.5506], ["N", 0.3301, 0.4963, 0.551], ["N", 0.4941, 0.8289, 0.5544], ["N", 0.5089, 0.3429, 0.5544], ["N", 0.6642, 0.6703, 0.5505], ["N", 0.8321, 0.0001, 0.5505], ["N", 0.6666, 0.1685, 0.5516], ["N", 0.8439, 0.5001, 0.5521], ["N", 0.9934, 0.8317, 0.5515], ["N", 0.0005, 0.3345, 0.5511], ["Ga", 0.1674, 0.6683, 0.5107], ["Ga", 0.3353, 0.0015, 0.5122], ["Ga", 0.1672, 0.1672, 0.5117], ["Ga", 0.3333, 0.4993, 0.5122], ["Ga", 0.4991, 0.8328, 0.5132], ["Ga", 0.5023, 0.3357, 0.5135], ["Ga", 0.6655, 0.667, 0.5119], ["Ga", 0.8328, 0.9996, 0.5117], ["Ga", 0.6663, 0.1672, 0.5126], ["Ga", 0.8343, 0.4989, 0.5125], ["Ga", 0.9985, 0.8327, 0.5119], ["Ga", 1.0, 0.3331, 0.5118], ["N", 0.0, 0.5, 0.4993], ["N", 0.1667, 0.8333, 0.4993], ["N", 0.0, 0.0, 0.4993], ["N", 0.1667, 0.3333, 0.4993], ["N", 0.3333, 0.6667, 0.4993], ["N", 0.3333, 0.1667, 0.4993], ["N", 0.5, 0.5, 0.4993], ["N", 0.6667, 0.8333, 0.4993], ["N", 0.5, 0.0, 0.4993], ["N", 0.6667, 0.3333, 0.4993], ["N", 0.8333, 0.6667, 0.4993], ["N", 0.8333, 0.1667, 0.4993], ["Ga", 0.0, 0.5, 0.4599], ["Ga", 0.1667, 0.8333, 0.4599], ["Ga", 0.0, 0.0, 0.4599], ["Ga", 0.1667, 0.3333, 0.4599], ["Ga", 0.3333, 0.6667, 0.4599], ["Ga", 0.3333, 0.1667, 0.4599], ["Ga", 0.5, 0.5, 0.4599], ["Ga", 0.6667, 0.8333, 0.4599], ["Ga", 0.5, 0.0, 0.4599], ["Ga", 0.6667, 0.3333, 0.4599], ["Ga", 0.8333, 0.6667, 0.4599], ["Ga", 0.8333, 0.1667, 0.4599], ["N", 0.1667, 0.6667, 0.447], ["N", 0.3333, 1.0, 0.447], ["N", 0.1667, 0.1667, 0.447], ["N", 0.3333, 0.5, 0.447], ["N", 0.5, 0.8333, 0.447], ["N", 0.5, 0.3333, 0.447], ["N", 0.6667, 0.6667, 0.447], ["N", 0.8333, 1.0, 0.447], ["N", 0.6667, 0.1667, 0.447], ["N", 0.8333, 0.5, 0.447], ["N", 0.0, 0.8333, 0.447], ["N", 1.0, 0.3333, 0.447], ["Ga", 0.1667, 0.6667, 0.4077], ["Ga", 0.3333, 1.0, 0.4077], ["Ga", 0.1667, 0.1667, 0.4077], ["Ga", 0.3333, 0.5, 0.4077], ["Ga", 0.5, 0.8333, 0.4077], ["Ga", 0.5, 0.3333, 0.4077], ["Ga", 0.6667, 0.6667, 0.4077], ["Ga", 0.8333, 1.0, 0.4077], ["Ga", 0.6667, 0.1667, 0.4077], ["Ga", 0.8333, 0.5, 0.4077], ["Ga", 0.0, 0.8333, 0.4077], ["Ga", 1.0, 0.3333, 0.4077], ["N", 0.0, 0.5, 0.3948], ["N", 0.1667, 0.8333, 0.3948], ["N", 0.0, 0.0, 0.3948], ["N", 0.1667, 0.3333, 0.3948], ["N", 0.3333, 0.6667, 0.3948], ["N", 0.3333, 0.1667, 0.3948], ["N", 0.5, 0.5, 0.3948], ["N", 0.6667, 0.8333, 0.3948], ["N", 0.5, 0.0, 0.3948], ["N", 0.6667, 0.3333, 0.3948], ["N", 0.8333, 0.6667, 0.3948], ["N", 0.8333, 0.1667, 0.3948], ["Ga", 0.0, 0.5, 0.3554], ["Ga", 0.1667, 0.8333, 0.3554], ["Ga", 0.0, 0.0, 0.3554], ["Ga", 0.1667, 0.3333, 0.3554], ["Ga", 0.3333, 0.6667, 0.3554], ["Ga", 0.3333, 0.1667, 0.3554], ["Ga", 0.5, 0.5, 0.3554], ["Ga", 0.6667, 0.8333, 0.3554], ["Ga", 0.5, 0.0, 0.3554], ["Ga", 0.6667, 0.3333, 0.3554], ["Ga", 0.8333, 0.6667, 0.3554], ["Ga", 0.8333, 0.1667, 0.3554], ["N", 0.1667, 0.6667, 0.3425], ["N", 0.3333, 1.0, 0.3425], ["N", 0.1667, 0.1667, 0.3425], ["N", 0.3333, 0.5, 0.3425], ["N", 0.5, 0.8333, 0.3425], ["N", 0.5, 0.3333, 0.3425], ["N", 0.6667, 0.6667, 0.3425], ["N", 0.8333, 1.0, 0.3425], ["N", 0.6667, 0.1667, 0.3425], ["N", 0.8333, 0.5, 0.3425], ["N", 0.0, 0.8333, 0.3425], ["N", 1.0, 0.3333, 0.3425], ["H", 0.3333, 1.0, 0.322], ["H", 0.1667, 0.1667, 0.322], ["H", 0.3333, 0.5, 0.322], ["H", 0.5, 0.8333, 0.322], ["H", 0.6667, 0.6667, 0.322], ["H", 0.6667, 0.1667, 0.322], ["H", 0.8333, 0.5, 0.322], ["H", 0.0, 0.8333, 0.322], ["H", 1.0, 0.3333, 0.322], ["Ga", 0.9966, 0.5001, 0.9972], ["Ga", 0.164, 0.8282, 0.0007], ["Ga", 0.9961, 0.9982, 0.9996], ["Ga", 0.1647, 0.3313, 1.0], ["Ga", 0.3309, 0.6691, 0.0006], ["Ga", 0.3319, 0.1654, 0.003], ["Ga", 0.4963, 0.4973, 0.0017], ["Ga", 0.6669, 0.8356, 0.0025], ["Ga", 0.5019, 0.0079, 0.0008], ["Ga", 0.6699, 0.337, 0.0011], ["Ga", 0.8369, 0.6669, 0.9974], ["Ga", 0.8304, 0.1637, 0.9998], ["N", 0.1625, 0.6605, 0.0136], ["N", 0.3292, 0.9973, 0.0136], ["N", 0.1634, 0.1637, 0.0131], ["N", 0.3317, 0.5016, 0.0129], ["N", 0.4998, 0.8374, 0.0127], ["N", 0.4992, 0.3343, 0.0141], ["N", 0.6664, 0.6648, 0.0114], ["N", 0.8324, 0.9992, 0.0144], ["N", 0.6697, 0.1705, 0.0139], ["N", 0.8344, 0.5031, 0.0128], ["N", 0.9987, 0.8331, 0.0122], ["N", 0.9986, 0.3334, 0.0111], ["Ga", 0.1654, 0.665, 0.0522], ["Ga", 0.3325, 0.999, 0.0526], ["Ga", 0.1655, 0.1659, 0.0524], ["Ga", 0.3327, 0.5002, 0.0523], ["Ga", 0.4998, 0.8341, 0.0523], ["Ga", 0.5006, 0.3336, 0.053], ["Ga", 0.6678, 0.6662, 0.0519], ["Ga", 0.834, 0.0007, 0.0528], ["Ga", 0.6676, 0.1672, 0.0525], ["Ga", 0.8344, 0.501, 0.0517], ["Ga", 0.9996, 0.8332, 0.0516], ["Ga", 0.9996, 0.334, 0.0512], ["N", 0.0, 0.5, 0.0651], ["N", 0.1667, 0.8333, 0.0651], ["N", 0.0, 0.0, 0.0651], ["N", 0.1667, 0.3333, 0.0651], ["N", 0.3333, 0.6667, 0.0651], ["N", 0.3333, 0.1667, 0.0651], ["N", 0.5, 0.5, 0.0651], ["N", 0.6667, 0.8333, 0.0651], ["N", 0.5, 0.0, 0.0651], ["N", 0.6667, 0.3333, 0.0651], ["N", 0.8333, 0.6667, 0.0651], ["N", 0.8333, 0.1667, 0.0651], ["Ga", 0.0, 0.5, 0.1045], ["Ga", 0.1667, 0.8333, 0.1045], ["Ga", 0.0, 0.0, 0.1045], ["Ga", 0.1667, 0.3333, 0.1045], ["Ga", 0.3333, 0.6667, 0.1045], ["Ga", 0.3333, 0.1667, 0.1045], ["Ga", 0.5, 0.5, 0.1045], ["Ga", 0.6667, 0.8333, 0.1045], ["Ga", 0.5, 0.0, 0.1045], ["Ga", 0.6667, 0.3333, 0.1045], ["Ga", 0.8333, 0.6667, 0.1045], ["Ga", 0.8333, 0.1667, 0.1045], ["N", 0.1667, 0.6667, 0.1174], ["N", 0.3333, 1.0, 0.1174], ["N", 0.1667, 0.1667, 0.1174], ["N", 0.3333, 0.5, 0.1174], ["N", 0.5, 0.8333, 0.1174], ["N", 0.5, 0.3333, 0.1174], ["N", 0.6667, 0.6667, 0.1174], ["N", 0.8333, 1.0, 0.1174], ["N", 0.6667, 0.1667, 0.1174], ["N", 0.8333, 0.5, 0.1174], ["N", 0.0, 0.8333, 0.1174], ["N", 1.0, 0.3333, 0.1174], ["Ga", 0.1667, 0.6667, 0.1567], ["Ga", 0.3333, 1.0, 0.1567], ["Ga", 0.1667, 0.1667, 0.1567], ["Ga", 0.3333, 0.5, 0.1567], ["Ga", 0.5, 0.8333, 0.1567], ["Ga", 0.5, 0.3333, 0.1567], ["Ga", 0.6667, 0.6667, 0.1567], ["Ga", 0.8333, 1.0, 0.1567], ["Ga", 0.6667, 0.1667, 0.1567], ["Ga", 0.8333, 0.5, 0.1567], ["Ga", 0.0, 0.8333, 0.1567], ["Ga", 1.0, 0.3333, 0.1567], ["N", 0.0, 0.5, 0.1696], ["N", 0.1667, 0.8333, 0.1696], ["N", 0.0, 0.0, 0.1696], ["N", 0.1667, 0.3333, 0.1696], ["N", 0.3333, 0.6667, 0.1696], ["N", 0.3333, 0.1667, 0.1696], ["N", 0.5, 0.5, 0.1696], ["N", 0.6667, 0.8333, 0.1696], ["N", 0.5, 0.0, 0.1696], ["N", 0.6667, 0.3333, 0.1696], ["N", 0.8333, 0.6667, 0.1696], ["N", 0.8333, 0.1667, 0.1696], ["Ga", 0.0, 0.5, 0.209], ["Ga", 0.1667, 0.8333, 0.209], ["Ga", 0.0, 0.0, 0.209], ["Ga", 0.1667, 0.3333, 0.209], ["Ga", 0.3333, 0.6667, 0.209], ["Ga", 0.3333, 0.1667, 0.209], ["Ga", 0.5, 0.5, 0.209], ["Ga", 0.6667, 0.8333, 0.209], ["Ga", 0.5, 0.0, 0.209], ["Ga", 0.6667, 0.3333, 0.209], ["Ga", 0.8333, 0.6667, 0.209], ["Ga", 0.8333, 0.1667, 0.209], ["N", 0.1667, 0.6667, 0.2219], ["N", 0.3333, 1.0, 0.2219], ["N", 0.1667, 0.1667, 0.2219], ["N", 0.3333, 0.5, 0.2219], ["N", 0.5, 0.8333, 0.2219], ["N", 0.5, 0.3333, 0.2219], ["N", 0.6667, 0.6667, 0.2219], ["N", 0.8333, 1.0, 0.2219], ["N", 0.6667, 0.1667, 0.2219], ["N", 0.8333, 0.5, 0.2219], ["N", 0.0, 0.8333, 0.2219], ["N", 1.0, 0.3333, 0.2219], ["H", 0.3333, 1.0, 0.2424], ["H", 0.1667, 0.1667, 0.2424], ["H", 0.3333, 0.5, 0.2424], ["H", 0.5, 0.8333, 0.2424], ["H", 0.6667, 0.6667, 0.2424], ["H", 0.6667, 0.1667, 0.2424], ["H", 0.8333, 0.5, 0.2424], ["H", 0.0, 0.8333, 0.2424], ["H", 1.0, 0.3333, 0.2424], ["Nb", 0.2214, 0.8581, 0.898], ["Si", 0.8501, 0.2663, 0.8612], ["O", 0.3995, 0.4364, 0.8394], ["O", 0.8914, 0.79, 0.6239], ["Nb", 0.9499, 0.6192, 0.9349], ["Si", 0.4396, 0.8243, 0.7715], ["O", 0.2912, 0.9412, 0.8134], ["O", 0.658, 0.7236, 0.7182], ["O", 0.3302, 0.3041, 0.9199], ["Si", 0.7779, 0.6253, 0.624], ["O", 0.7972, 0.9731, 0.9202], ["Si", 0.5166, 0.198, 0.9531], ["O", 0.9613, 0.1926, 0.7651], ["O", 0.9703, 0.5013, 0.9607], ["O", 0.853, 0.6657, 0.9603], ["O", 0.56, 0.0485, 0.6569], ["O", 0.9422, 0.0512, 0.8763], ["O", 0.2588, 0.0454, 0.9002], ["Si", 0.4763, 0.3492, 0.8463], ["O", 0.1973, 0.2364, 0.7888], ["Nb", 0.9747, 0.1378, 0.7275], ["O", 0.654, 0.6439, 0.9184], ["O", 0.9418, 0.2232, 0.842], ["O", 0.6401, 0.4617, 0.8512], ["O", 0.1641, 0.2874, 0.7373], ["O", 0.7838, 0.2907, 0.6581], ["O", 0.5113, 0.9818, 0.7856], ["O", 0.841, 0.5397, 0.6389], ["O", 0.3112, 0.1755, 0.6012], ["Si", 0.2618, 0.7559, 0.9462], ["O", 0.132, 0.3143, 0.6003], ["O", 0.3702, 0.8307, 0.879], ["O", 0.1635, 0.8829, 0.5979], ["O", 0.6438, 0.6139, 0.6406], ["Nb", 0.6679, 0.655, 0.6837], ["O", 0.3825, 0.6949, 0.7927], ["O", 0.4955, 0.0581, 0.9663], ["O", 0.8294, 0.8409, 0.6719], ["O", 0.347, 0.6959, 0.9636], ["Si", 0.3793, 0.2055, 0.9035], ["O", 0.4135, 0.2266, 0.8235], ["O", 0.8926, 0.2055, 0.7043], ["Si", 0.3578, 0.9729, 0.7827], ["O", 0.0115, 0.5537, 0.6755], ["O", 0.3168, 0.0881, 0.7743], ["Si", 0.3298, 0.328, 0.9515], ["O", 0.057, 0.9103, 0.809], ["O", 0.1362, 0.1327, 0.8388], ["O", 0.8222, 0.1309, 0.5998], ["O", 0.7032, 0.5249, 0.6909], ["O", 0.7344, 0.2994, 0.8487], ["Nb", 0.6926, 0.1462, 0.6224], ["Nb", 0.8138, 0.4885, 0.8657], ["O", 0.3476, 0.8965, 0.9283], ["O", 0.4629, 0.4874, 0.9613], ["Nb", 0.4532, 0.6143, 0.6357], ["O", 0.1582, 0.841, 0.8603], ["O", 0.9605, 0.9909, 0.9634], ["O", 0.5286, 0.0182, 0.6038], ["O", 0.8125, 0.9695, 0.7392], ["Si", 0.295, 0.4755, 0.8545], ["O", 0.9468, 0.4238, 0.8734], ["O", 0.1715, 0.5649, 0.5921], ["Si", 0.826, 0.9935, 0.952], ["O", 0.0312, 0.0309, 0.704], ["O", 0.4709, 0.7382, 0.917], ["Si", 0.659, 0.8637, 0.7275], ["O", 0.3141, 0.0198, 0.6452], ["O", 0.7885, 0.0449, 0.6462], ["O", 0.0594, 0.0214, 0.6506], ["O", 0.0505, 0.8153, 0.6823], ["O", 0.3973, 0.6094, 0.8729], ["O", 0.4477, 0.7812, 0.6349], ["Si", 0.9973, 0.9286, 0.6786], ["Nb", 0.5561, 0.6747, 0.9403], ["O", 0.0417, 0.7916, 0.913], ["Si", 0.7868, 0.0063, 0.8888], ["Nb", 0.0983, 0.7853, 0.8257], ["Si", 0.1387, 0.4449, 0.6154], ["O", 0.1727, 0.3349, 0.87], ["O", 0.9227, 0.6346, 0.8428], ["Nb", 0.8538, 0.9509, 0.6245], ["O", 0.5048, 0.208, 0.9211], ["O", 0.1277, 0.6544, 0.8052], ["Nb", 0.7021, 0.1311, 0.6883], ["O", 0.0135, 0.0314, 0.6002], ["O", 0.1576, 0.7857, 0.9652], ["O", 0.7052, 0.8497, 0.6019], ["O", 0.829, 0.5271, 0.9047], ["O", 0.8055, 0.116, 0.9643], ["O", 0.1639, 0.4543, 0.7801], ["O", 0.154, 0.656, 0.9225], ["Si", 0.9068, 0.4516, 0.6514], ["O", 0.1753, 0.7501, 0.6412], ["O", 0.7327, 0.5675, 0.5939], ["Si", 0.1268, 0.3024, 0.7689], ["Si", 0.0505, 0.1837, 0.8569], ["O", 0.4653, 0.5663, 0.5996], ["Nb", 0.3717, 0.8851, 0.6526], ["Si", 0.1157, 0.7209, 0.672], ["O", 0.2806, 0.8003, 0.6851], ["Si", 0.4711, 0.7688, 0.8842], ["O", 0.5359, 0.8121, 0.7494], ["O", 0.6825, 0.8374, 0.9636], ["O", 0.7753, 0.1457, 0.8843], ["O", 0.2232, 0.5225, 0.8317], ["O", 0.7034, 0.2961, 0.6035], ["O", 0.1929, 0.3156, 0.9641], ["Nb", 0.1852, 0.0222, 0.6201], ["O", 0.6399, 0.8715, 0.8776], ["O", 0.6478, 0.3359, 0.9648], ["O", 0.4292, 0.2717, 0.8749], ["O", 0.259, 0.4958, 0.6385], ["Nb", 0.2325, 0.1106, 0.8079], ["O", 0.3696, 0.2106, 0.9648], ["O", 0.9964, 0.4201, 0.6294], ["O", 0.6343, 0.9446, 0.7024], ["Si", 0.2237, 0.5807, 0.802], ["O", 0.4766, 0.601, 0.6732], ["O", 0.3009, 0.836, 0.7623], ["O", 0.6258, 0.1927, 0.7094]]}, "structure_after_r2scan": {"lattice_angstrom": [[9.567, 5.524, 0.0], [-9.567, 5.524, 0.0], [0.0, 0.0, 49.713]], "sites_fractional": [["Ga", 0.0184, 0.5078, 0.5624], ["Ga", 0.1663, 0.8385, 0.5625], ["Ga", 0.0002, 0.0018, 0.5627], ["Ga", 0.1655, 0.3278, 0.564], ["Ga", 0.3197, 0.6541, 0.564], ["Ga", 0.3361, 0.1702, 0.5648], ["Ga", 0.5015, 0.5069, 0.567], ["Ga", 0.6679, 0.8322, 0.5642], ["Ga", 0.5023, 1.0, 0.5659], ["Ga", 0.6763, 0.3367, 0.5679], ["Ga", 0.8259, 0.6581, 0.5631], ["Ga", 0.8339, 0.1651, 0.5632], ["N", 0.1706, 0.6786, 0.5488], ["N", 0.3385, 0.0045, 0.552], ["N", 0.1692, 0.1653, 0.5506], ["N", 0.3309, 0.4954, 0.551], ["N", 0.4946, 0.8269, 0.554], ["N", 0.5072, 0.3392, 0.5546], ["N", 0.6638, 0.6667, 0.5506], ["N", 0.8329, 0.9987, 0.5504], ["N", 0.6662, 0.1658, 0.5517], ["N", 0.843, 0.4973, 0.552], ["N", 0.9933, 0.8299, 0.5516], ["N", 0.0003, 0.3328, 0.5511], ["Ga", 0.1673, 0.6684, 0.5107], ["Ga", 0.335, 0.0013, 0.5125], ["Ga", 0.1674, 0.1671, 0.5118], ["Ga", 0.3335, 0.4992, 0.5123], ["Ga", 0.499, 0.8325, 0.5132], ["Ga", 0.5018, 0.3351, 0.5137], ["Ga", 0.6654, 0.6664, 0.512], ["Ga", 0.8331, 0.9997, 0.5117], ["Ga", 0.6663, 0.1669, 0.5127], ["Ga", 0.8342, 0.4985, 0.5125], ["Ga", 0.9985, 0.8325, 0.5121], ["Ga", 0.9999, 0.3329, 0.5119], ["N", 0.0, 0.5, 0.4993], ["N", 0.1667, 0.8333, 0.4993], ["N", 0.0, 0.0, 0.4993], ["N", 0.1667, 0.3333, 0.4993], ["N", 0.3333, 0.6667, 0.4993], ["N", 0.3333, 0.1667, 0.4993], ["N", 0.5, 0.5, 0.4993], ["N", 0.6667, 0.8333, 0.4993], ["N", 0.5, 0.0, 0.4993], ["N", 0.6667, 0.3333, 0.4993], ["N", 0.8333, 0.6667, 0.4993], ["N", 0.8333, 0.1667, 0.4993], ["Ga", 0.0, 0.5, 0.4599], ["Ga", 0.1667, 0.8333, 0.4599], ["Ga", 0.0, 0.0, 0.4599], ["Ga", 0.1667, 0.3333, 0.4599], ["Ga", 0.3333, 0.6667, 0.4599], ["Ga", 0.3333, 0.1667, 0.4599], ["Ga", 0.5, 0.5, 0.4599], ["Ga", 0.6667, 0.8333, 0.4599], ["Ga", 0.5, 0.0, 0.4599], ["Ga", 0.6667, 0.3333, 0.4599], ["Ga", 0.8333, 0.6667, 0.4599], ["Ga", 0.8333, 0.1667, 0.4599], ["N", 0.1667, 0.6667, 0.447], ["N", 0.3333, 1.0, 0.447], ["N", 0.1667, 0.1667, 0.447], ["N", 0.3333, 0.5, 0.447], ["N", 0.5, 0.8333, 0.447], ["N", 0.5, 0.3333, 0.447], ["N", 0.6667, 0.6667, 0.447], ["N", 0.8333, 1.0, 0.447], ["N", 0.6667, 0.1667, 0.447], ["N", 0.8333, 0.5, 0.447], ["N", 0.0, 0.8333, 0.447], ["N", 1.0, 0.3333, 0.447], ["Ga", 0.1667, 0.6667, 0.4077], ["Ga", 0.3333, 1.0, 0.4077], ["Ga", 0.1667, 0.1667, 0.4077], ["Ga", 0.3333, 0.5, 0.4077], ["Ga", 0.5, 0.8333, 0.4077], ["Ga", 0.5, 0.3333, 0.4077], ["Ga", 0.6667, 0.6667, 0.4077], ["Ga", 0.8333, 1.0, 0.4077], ["Ga", 0.6667, 0.1667, 0.4077], ["Ga", 0.8333, 0.5, 0.4077], ["Ga", 0.0, 0.8333, 0.4077], ["Ga", 1.0, 0.3333, 0.4077], ["N", 0.0, 0.5, 0.3948], ["N", 0.1667, 0.8333, 0.3948], ["N", 0.0, 0.0, 0.3948], ["N", 0.1667, 0.3333, 0.3948], ["N", 0.3333, 0.6667, 0.3948], ["N", 0.3333, 0.1667, 0.3948], ["N", 0.5, 0.5, 0.3948], ["N", 0.6667, 0.8333, 0.3948], ["N", 0.5, 0.0, 0.3948], ["N", 0.6667, 0.3333, 0.3948], ["N", 0.8333, 0.6667, 0.3948], ["N", 0.8333, 0.1667, 0.3948], ["Ga", 0.0, 0.5, 0.3554], ["Ga", 0.1667, 0.8333, 0.3554], ["Ga", 0.0, 0.0, 0.3554], ["Ga", 0.1667, 0.3333, 0.3554], ["Ga", 0.3333, 0.6667, 0.3554], ["Ga", 0.3333, 0.1667, 0.3554], ["Ga", 0.5, 0.5, 0.3554], ["Ga", 0.6667, 0.8333, 0.3554], ["Ga", 0.5, 0.0, 0.3554], ["Ga", 0.6667, 0.3333, 0.3554], ["Ga", 0.8333, 0.6667, 0.3554], ["Ga", 0.8333, 0.1667, 0.3554], ["N", 0.1667, 0.6667, 0.3425], ["N", 0.3333, 1.0, 0.3425], ["N", 0.1667, 0.1667, 0.3425], ["N", 0.3333, 0.5, 0.3425], ["N", 0.5, 0.8333, 0.3425], ["N", 0.5, 0.3333, 0.3425], ["N", 0.6667, 0.6667, 0.3425], ["N", 0.8333, 1.0, 0.3425], ["N", 0.6667, 0.1667, 0.3425], ["N", 0.8333, 0.5, 0.3425], ["N", 0.0, 0.8333, 0.3425], ["N", 1.0, 0.3333, 0.3425], ["H", 0.3333, 1.0, 0.322], ["H", 0.1667, 0.1667, 0.322], ["H", 0.3333, 0.5, 0.322], ["H", 0.5, 0.8333, 0.322], ["H", 0.6667, 0.6667, 0.322], ["H", 0.6667, 0.1667, 0.322], ["H", 0.8333, 0.5, 0.322], ["H", 0.0, 0.8333, 0.322], ["H", 1.0, 0.3333, 0.322], ["Ga", 0.9975, 0.4998, 0.9969], ["Ga", 0.165, 0.8279, 0.0005], ["Ga", 0.997, 0.9982, 0.9992], ["Ga", 0.1656, 0.3311, 0.9999], ["Ga", 0.3313, 0.6689, 0.0005], ["Ga", 0.3326, 0.1648, 0.0031], ["Ga", 0.497, 0.4968, 0.0014], ["Ga", 0.6678, 0.8355, 0.0022], ["Ga", 0.5028, 0.0071, 0.0009], ["Ga", 0.6706, 0.3366, 0.001], ["Ga", 0.8381, 0.6663, 0.997], ["Ga", 0.8309, 0.1636, 0.9996], ["N", 0.1633, 0.6606, 0.0135], ["N", 0.33, 0.9971, 0.0136], ["N", 0.1643, 0.1634, 0.0131], ["N", 0.3329, 0.5015, 0.0128], ["N", 0.5009, 0.8371, 0.0127], ["N", 0.4998, 0.3343, 0.0141], ["N", 0.6672, 0.6644, 0.0112], ["N", 0.8331, 0.9989, 0.0143], ["N", 0.6706, 0.1703, 0.0139], ["N", 0.8353, 0.5028, 0.0127], ["N", 0.9996, 0.833, 0.012], ["N", 0.9995, 0.3331, 0.0111], ["Ga", 0.1654, 0.6649, 0.0521], ["Ga", 0.3324, 0.9988, 0.0526], ["Ga", 0.1654, 0.1658, 0.0523], ["Ga", 0.3328, 0.5003, 0.0522], ["Ga", 0.4999, 0.8341, 0.0522], ["Ga", 0.5007, 0.3338, 0.0529], ["Ga", 0.6678, 0.6661, 0.0517], ["Ga", 0.834, 0.0007, 0.0527], ["Ga", 0.6678, 0.1673, 0.0525], ["Ga", 0.8346, 0.5011, 0.0516], ["Ga", 0.9997, 0.8333, 0.0515], ["Ga", 0.9996, 0.3341, 0.0511], ["N", 0.0, 0.5, 0.0651], ["N", 0.1667, 0.8333, 0.0651], ["N", 0.0, 0.0, 0.0651], ["N", 0.1667, 0.3333, 0.0651], ["N", 0.3333, 0.6667, 0.0651], ["N", 0.3333, 0.1667, 0.0651], ["N", 0.5, 0.5, 0.0651], ["N", 0.6667, 0.8333, 0.0651], ["N", 0.5, 0.0, 0.0651], ["N", 0.6667, 0.3333, 0.0651], ["N", 0.8333, 0.6667, 0.0651], ["N", 0.8333, 0.1667, 0.0651], ["Ga", 0.0, 0.5, 0.1045], ["Ga", 0.1667, 0.8333, 0.1045], ["Ga", 0.0, 0.0, 0.1045], ["Ga", 0.1667, 0.3333, 0.1045], ["Ga", 0.3333, 0.6667, 0.1045], ["Ga", 0.3333, 0.1667, 0.1045], ["Ga", 0.5, 0.5, 0.1045], ["Ga", 0.6667, 0.8333, 0.1045], ["Ga", 0.5, 0.0, 0.1045], ["Ga", 0.6667, 0.3333, 0.1045], ["Ga", 0.8333, 0.6667, 0.1045], ["Ga", 0.8333, 0.1667, 0.1045], ["N", 0.1667, 0.6667, 0.1174], ["N", 0.3333, 1.0, 0.1174], ["N", 0.1667, 0.1667, 0.1174], ["N", 0.3333, 0.5, 0.1174], ["N", 0.5, 0.8333, 0.1174], ["N", 0.5, 0.3333, 0.1174], ["N", 0.6667, 0.6667, 0.1174], ["N", 0.8333, 1.0, 0.1174], ["N", 0.6667, 0.1667, 0.1174], ["N", 0.8333, 0.5, 0.1174], ["N", 0.0, 0.8333, 0.1174], ["N", 1.0, 0.3333, 0.1174], ["Ga", 0.1667, 0.6667, 0.1567], ["Ga", 0.3333, 1.0, 0.1567], ["Ga", 0.1667, 0.1667, 0.1567], ["Ga", 0.3333, 0.5, 0.1567], ["Ga", 0.5, 0.8333, 0.1567], ["Ga", 0.5, 0.3333, 0.1567], ["Ga", 0.6667, 0.6667, 0.1567], ["Ga", 0.8333, 1.0, 0.1567], ["Ga", 0.6667, 0.1667, 0.1567], ["Ga", 0.8333, 0.5, 0.1567], ["Ga", 0.0, 0.8333, 0.1567], ["Ga", 1.0, 0.3333, 0.1567], ["N", 0.0, 0.5, 0.1696], ["N", 0.1667, 0.8333, 0.1696], ["N", 0.0, 0.0, 0.1696], ["N", 0.1667, 0.3333, 0.1696], ["N", 0.3333, 0.6667, 0.1696], ["N", 0.3333, 0.1667, 0.1696], ["N", 0.5, 0.5, 0.1696], ["N", 0.6667, 0.8333, 0.1696], ["N", 0.5, 0.0, 0.1696], ["N", 0.6667, 0.3333, 0.1696], ["N", 0.8333, 0.6667, 0.1696], ["N", 0.8333, 0.1667, 0.1696], ["Ga", 0.0, 0.5, 0.209], ["Ga", 0.1667, 0.8333, 0.209], ["Ga", 0.0, 0.0, 0.209], ["Ga", 0.1667, 0.3333, 0.209], ["Ga", 0.3333, 0.6667, 0.209], ["Ga", 0.3333, 0.1667, 0.209], ["Ga", 0.5, 0.5, 0.209], ["Ga", 0.6667, 0.8333, 0.209], ["Ga", 0.5, 0.0, 0.209], ["Ga", 0.6667, 0.3333, 0.209], ["Ga", 0.8333, 0.6667, 0.209], ["Ga", 0.8333, 0.1667, 0.209], ["N", 0.1667, 0.6667, 0.2219], ["N", 0.3333, 1.0, 0.2219], ["N", 0.1667, 0.1667, 0.2219], ["N", 0.3333, 0.5, 0.2219], ["N", 0.5, 0.8333, 0.2219], ["N", 0.5, 0.3333, 0.2219], ["N", 0.6667, 0.6667, 0.2219], ["N", 0.8333, 1.0, 0.2219], ["N", 0.6667, 0.1667, 0.2219], ["N", 0.8333, 0.5, 0.2219], ["N", 0.0, 0.8333, 0.2219], ["N", 1.0, 0.3333, 0.2219], ["H", 0.3333, 1.0, 0.2424], ["H", 0.1667, 0.1667, 0.2424], ["H", 0.3333, 0.5, 0.2424], ["H", 0.5, 0.8333, 0.2424], ["H", 0.6667, 0.6667, 0.2424], ["H", 0.6667, 0.1667, 0.2424], ["H", 0.8333, 0.5, 0.2424], ["H", 0.0, 0.8333, 0.2424], ["H", 1.0, 0.3333, 0.2424], ["Nb", 0.2254, 0.8545, 0.8975], ["Si", 0.8519, 0.2596, 0.86], ["O", 0.404, 0.4321, 0.8387], ["O", 0.8912, 0.7857, 0.6239], ["Nb", 0.9524, 0.6191, 0.9346], ["Si", 0.4308, 0.8051, 0.7706], ["O", 0.2976, 0.9321, 0.8154], ["O", 0.6369, 0.6976, 0.7178], ["O", 0.3261, 0.2948, 0.9202], ["Si", 0.7803, 0.6204, 0.6244], ["O", 0.7979, 0.9738, 0.9201], ["Si", 0.5171, 0.1946, 0.9533], ["O", 0.9569, 0.1522, 0.7659], ["O", 0.9742, 0.5014, 0.9605], ["O", 0.8524, 0.6632, 0.9601], ["O", 0.5611, 0.044, 0.6561], ["O", 0.944, 0.0458, 0.8761], ["O", 0.2655, 0.0434, 0.8975], ["Si", 0.482, 0.3472, 0.8466], ["O", 0.2027, 0.2218, 0.7883], ["Nb", 0.9726, 0.1117, 0.7274], ["O", 0.6612, 0.6472, 0.9186], ["O", 0.946, 0.2171, 0.8413], ["O", 0.6466, 0.4593, 0.8505], ["O", 0.1541, 0.2723, 0.7373], ["O", 0.7849, 0.2811, 0.6577], ["O", 0.512, 0.9548, 0.7875], ["O", 0.8447, 0.5357, 0.6392], ["O", 0.3076, 0.1597, 0.6019], ["Si", 0.263, 0.7543, 0.946], ["O", 0.1349, 0.3137, 0.6001], ["O", 0.377, 0.8297, 0.8791], ["O", 0.1569, 0.8663, 0.5989], ["O", 0.6469, 0.606, 0.6412], ["Nb", 0.6618, 0.6289, 0.6846], ["O", 0.3694, 0.6637, 0.7885], ["O", 0.4961, 0.0545, 0.9663], ["O", 0.8249, 0.8157, 0.6748], ["O", 0.3475, 0.6944, 0.9636], ["Si", 0.3815, 0.2029, 0.9034], ["O", 0.4185, 0.2177, 0.8254], ["O", 0.8943, 0.1802, 0.7032], ["Si", 0.3675, 0.964, 0.7851], ["O", 0.0144, 0.537, 0.675], ["O", 0.339, 0.0875, 0.7766], ["Si", 0.3303, 0.3245, 0.9516], ["O", 0.0648, 0.9018, 0.8084], ["O", 0.1383, 0.1241, 0.8387], ["O", 0.8227, 0.1265, 0.5997], ["O", 0.7086, 0.5075, 0.6921], ["O", 0.7386, 0.2953, 0.8473], ["Nb", 0.6892, 0.1382, 0.6222], ["Nb", 0.8184, 0.483, 0.865], ["O", 0.35, 0.8946, 0.9281], ["O", 0.4642, 0.4838, 0.9609], ["Nb", 0.4496, 0.5933, 0.6373], ["O", 0.1551, 0.8196, 0.8603], ["O", 0.962, 0.9924, 0.9631], ["O", 0.5277, 0.0062, 0.6034], ["O", 0.799, 0.9475, 0.7365], ["Si", 0.2976, 0.4687, 0.8539], ["O", 0.9481, 0.4158, 0.8728], ["O", 0.1731, 0.5635, 0.5918], ["Si", 0.8268, 0.9942, 0.9517], ["O", 0.0348, 0.0071, 0.705], ["O", 0.47, 0.7291, 0.9167], ["Si", 0.6446, 0.8439, 0.7251], ["O", 0.3094, 0.9989, 0.6458], ["O", 0.7876, 0.0354, 0.6459], ["O", 0.053, 0.0051, 0.6512], ["O", 0.0511, 0.7968, 0.68], ["O", 0.3979, 0.6044, 0.8721], ["O", 0.463, 0.7705, 0.6395], ["Si", 0.9934, 0.9069, 0.6789], ["Nb", 0.5597, 0.6731, 0.9403], ["O", 0.0464, 0.7923, 0.9135], ["Si", 0.7883, 0.0012, 0.8882], ["Nb", 0.0989, 0.7716, 0.8251], ["Si", 0.1382, 0.4431, 0.6151], ["O", 0.1763, 0.3285, 0.8696], ["O", 0.9227, 0.6226, 0.8404], ["Nb", 0.855, 0.9468, 0.6234], ["O", 0.5047, 0.2038, 0.9214], ["O", 0.1278, 0.6424, 0.804], ["Nb", 0.7081, 0.1177, 0.6877], ["O", 0.016, 0.0273, 0.6001], ["O", 0.1599, 0.7854, 0.965], ["O", 0.7069, 0.8446, 0.6009], ["O", 0.8357, 0.5248, 0.9044], ["O", 0.8073, 0.1174, 0.9641], ["O", 0.1398, 0.4229, 0.7811], ["O", 0.1561, 0.6533, 0.9223], ["Si", 0.906, 0.4415, 0.651], ["O", 0.1898, 0.733, 0.6416], ["O", 0.7362, 0.5632, 0.5942], ["Si", 0.1185, 0.2765, 0.7695], ["Si", 0.0534, 0.1774, 0.8567], ["O", 0.4619, 0.5504, 0.6008], ["Nb", 0.3788, 0.8714, 0.6549], ["Si", 0.1208, 0.704, 0.6719], ["O", 0.2802, 0.7845, 0.6867], ["Si", 0.4737, 0.7627, 0.8839], ["O", 0.5194, 0.8026, 0.7459], ["O", 0.6846, 0.8385, 0.9634], ["O", 0.7743, 0.1382, 0.8828], ["O", 0.2236, 0.5119, 0.8309], ["O", 0.6962, 0.2863, 0.6033], ["O", 0.194, 0.3135, 0.9642], ["Nb", 0.1834, 0.0069, 0.6214], ["O", 0.6428, 0.8635, 0.8774], ["O", 0.6487, 0.3328, 0.9648], ["O", 0.4399, 0.2832, 0.8763], ["O", 0.2526, 0.4926, 0.639], ["Nb", 0.2396, 0.1011, 0.8089], ["O", 0.3706, 0.2077, 0.9649], ["O", 0.9904, 0.4134, 0.6272], ["O", 0.6245, 0.9222, 0.6988], ["Si", 0.2143, 0.5587, 0.8007], ["O", 0.4636, 0.5508, 0.6732], ["O", 0.2994, 0.8316, 0.7636], ["O", 0.6352, 0.1782, 0.7099]]}, "definitions": "The barrier for holes is the channel's valence edge less the insulator's, and that for electrons is the insulator's conduction edge less the channel's. By our own rule, the glass's valence edge passes over one filled level for every 20 anions, which in oxides usually puts it 0.2 to 0.7 eV under the highest, and with nitrogen can put it further. Its conduction edge passes over up to as many empty levels that are spread over fewer than ten atoms.", "run_times": ["r²SCAN and HSE06 on the channel's crystal (4 atoms): 11 s on 16 vCPUs (Intel Xeon).", "melt, quench and vibrations of the glass with PET-MAD, 6 runs (112 atoms): 2,250 to 2,415 s each on 4 vCPUs (AMD EPYC).", "r²SCAN relaxation of the glass in the DFT code, 6 runs (112 atoms): 151 to 645 s each on 16 vCPUs (AMD EPYC, Intel Xeon).", "levels of the glass in the DFT code, once with HSE06 and twice with dielectric-dependent PBE0, 6 runs (112 atoms): 336 to 1,456 s each on 16 vCPUs (AMD EPYC, Intel Xeon).", "melt and quench of the insulator on the channel with PET-MAD, 10 runs (289 atoms): 721 to 1,954 s each on 16 vCPUs (AMD EPYC, Intel Xeon).", "r²SCAN relaxation of the stack in the DFT code, 10 runs (379 atoms): 291 to 763 s each on 16 vCPUs (AMD EPYC, Intel Xeon)."]}